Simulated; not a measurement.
{"formula": "CoPt3", "space_group": "Pm-3m", "property": "a calculation that gave no result", "of": "relaxed structure and ground state", "method": {"name": "r²SCAN", "program": "VASP 6.6.1", "in_general": "The crystal is relaxed with density functional theory in VASP, a plane-wave PAW code, using r²SCAN, a meta-GGA functional, with spin. DFT starts from a learned potential's guess (PET-MAD or PET-OMat) where that lies near the starting structure, and from the starting structure too where the guess goes far. A few collinear magnetic orders are tried wherever a moment survives, and the relaxation keeps the starting symmetry unless such an order lowers it. All this is at 0 K, for perfectly ordered crystals, without zero-point energy, spin–orbit coupling, a Hubbard U or long-range dispersion forces. VASP gives the energies, forces and stresses, and our own optimiser moves the atoms and the cell, with the stress corrected for the finite cutoff."}, "notes": ["Its times may leave out other runs that it had begun."], "structure": {"relaxed_in": null, "starting_structure": "a measured one from the Crystallography Open Database", "before_relaxation": {"space_group": "Pm-3m", "cell": {"a": 3.831}, "sites": [["Co", "1a", 0, 0, 0], ["Pt", "3c", 0, 0.5, 0.5]]}}, "notes_on_the_results": {"notes": ["The electrons settled in another state when the bands were calculated."]}, "run_times": {"this_calculation": ["VASP, r²SCAN single point, 8 runs (light settings): from 42 s (4 atoms, 5×5×5 k-mesh, spin-polarised) to 6.5 min (8 atoms, 250 k-points, spin-polarised) on 4 vCPUs (Intel Xeon), summing to 20 min.", "VASP, r²SCAN single point, 3 runs (8 atoms, 384 k-points, spin-polarised): 8.3 to 24 min each on 16 vCPUs (AMD EPYC), summing to 52 min.", "The learned potential PET-OMat, finite-difference Hessian to precondition DFT's relaxation, 4 runs: from 9 s to 11 s (both of those: 8 atoms) on 4 vCPUs (AMD EPYC), summing to 41 s.", "VASP, r²SCAN relaxation (4 atoms, 500 k-points, spin-polarised, 2 steps): 2.5 min on 4 vCPUs (Intel Xeon).", "VASP, r²SCAN relaxation, 4 runs (spin-polarised): from 4.4 min (4 atoms, 2,048 k-points, 3 steps) to 25 min (8 atoms, 192 k-points, 2 steps) on 16 vCPUs (AMD EPYC), summing to 61 min.", "VASP, r²SCAN single point with band energies, 3 runs (4 atoms, 2,048 k-points, bands at 85 k-points, spin-polarised): 2.0 to 2.6 min each on 16 vCPUs, summing to 6.7 min.", "Together these used 33 vCPU-hours."]}}